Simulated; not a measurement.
{"formula": "Hf6Zn5In", "space_group": "Immm", "property": "Bader charges", "method": {"name": "r²SCAN, with Bader's analysis of the density", "program": "our DFT code", "known_error": "In our tests on over 100 crystals, our DFT code's and VASP's mean charges of an element differed by 0.01 e in the median, and by about 0.3 e at most, in perchlorates, where our DFT code's match a calculation with all the electrons."}, "notes": ["Sites are numbered by element in the order of the structure's list, and are given only where an element's atoms differ by 0.05 e or more.", "A Bader charge is not an oxidation state: in a salt it's usually smaller, and in an alloy it also counts how the atoms share the space.", "Our own script averages the atoms' charges, and gives any maximum of the density on a bond between two like atoms of a non-metal or metalloid to those atoms.", "Electrons between the atoms, as in an electride, count as an atom's unless the density has a maximum there.", "The values leave out spin–orbit coupling."], "structure": {"cell": {"a": 4.409, "b": 7.545, "c": 13.229}, "sites": [["Hf", "4g", 0, 0.2337, 0], ["Hf", "8l", 0, 0.2584, 0.3312], ["Zn", "2b", 0, 0.5, 0.5], ["Zn", "4i", 0, 0, 0.1731], ["Zn", "4j", 0.5, 0, 0.3367], ["In", "2c", 0.5, 0.5, 0]], "relaxed_in": "r²SCAN", "starting_structure": "a calculated one from the Alexandria database"}, "values": {"mean_charges_e": {"Hf": 0.99, "Zn": -0.98, "In": -1.03}, "charges_of_unlike_sites_e": {"Zn1": -1.08, "Zn2": -1.03, "Zn3": -0.88}, "mean_basin_volumes_Å3": {"Hf": 17.0, "Zn": 18.9, "In": 23.6}}, "ground_state": {"method": "r²SCAN", "program": "our DFT code", "energy_above_hull_meV_per_atom": 53, "magnetic_order": "none"}, "run_times": {"this_property": ["Our DFT code, r²SCAN single point with Bader charges (12 atoms, 384 k-points): 76 s on 4 vCPUs (Intel Xeon)."]}}